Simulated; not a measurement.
{"formula": "Mg2Ir2In", "space_group": "Immm", "property": "Bader charges", "method": {"name": "r²SCAN, with Bader's analysis of the density", "program": "our DFT code", "known_error": "In our tests on over 100 crystals, our DFT code's and VASP's mean charges of an element differed by 0.01 e in the median, and by about 0.3 e at most, in perchlorates, where our DFT code's match a calculation with all the electrons."}, "notes": ["A Bader charge is not an oxidation state: in a salt it's usually smaller, and in an alloy it also counts how the atoms share the space.", "Our own script averages the atoms' charges, and gives any maximum of the density on a bond between two like atoms of a non-metal or metalloid to those atoms.", "Electrons between the atoms, as in an electride, count as an atom's unless the density has a maximum there.", "The values leave out spin–orbit coupling."], "structure": {"cell": {"a": 4.207, "b": 5.76, "c": 7.449}, "sites": [["Mg", "4i", 0, 0, 0.3008], ["Ir", "4g", 0, 0.2839, 0], ["In", "2b", 0, 0.5, 0.5]], "relaxed_in": "r²SCAN", "starting_structure": "a calculated one from the Alexandria database"}, "values": {"mean_charges_e": {"Mg": 1.6, "Ir": -1.8, "In": 0.38}, "mean_basin_volumes_Å3": {"Mg": 5.9, "Ir": 29.5, "In": 19.4}}, "ground_state": {"method": "r²SCAN", "program": "our DFT code", "energy_above_hull_meV_per_atom": 66, "magnetic_order": "none"}, "run_times": {"this_property": ["Our DFT code, r²SCAN single point with Bader charges (5 atoms, 1,152 k-points): 27 s on 4 vCPUs (Intel Xeon)."]}}